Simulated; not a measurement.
{"formula": "TaNb5Ru2", "space_group": "I4/mmm", "property": "relaxed structure and formation energy", "method": {"name": "r²SCAN", "program": "dft", "known_error": "On alloys and other crystals with few anions or none in our tests, it missed measured formation enthalpies by 0.05 eV per atom and volumes by 1.5% on average. Its competing phases and elements may have used any of our builds. Put on one zero, their energies agreed within 0.13 meV per atom in nine of ten, but about one magnetic run in fifty ended in another state."}, "notes": ["A learned potential took the relaxation's first steps, and DFT finished it. No distortion of lower symmetry was looked for, except any that an order of spins or orbitals brings, so the crystal may be unstable against one.", "The values with spin–orbit coupling rest on a further run, with no atom moved. All the others leave it out.", "The hull is built from a list of measured and predicted phases of these elements, in the same method. Most of those were relaxed by a learned potential and then loosely by DFT, which in a few left the potential's cell as it was.", "In our tests the cohesive energies of 22 transition metals missed by 0.4 eV per atom on average, and a compound carries its elements' errors in proportion.", "The states at the Fermi level are averaged over about 0.1 eV.", "A label such as Nb1 counts that element's sites, in the structure's order.", "The formation energy is relative to bcc Ta, bcc Nb and hcp Ru.", "Our list of phases has no other structure of this formula, so none was compared."], "structure": {"cell": {"a": 6.447, "c": 6.436}, "sites": [["Ta", "2a", 0, 0, 0], ["Nb", "2b", 0, 0, 0.5], ["Nb", "8f", 0.25, 0.25, 0.25], ["Ru", "4c", 0, 0.5, 0]], "relaxed_in": "r²SCAN", "before_relaxation": {"source": "a calculated one from the Alexandria database", "space_group": "I4/mmm", "cell": {"a": 6.481, "c": 6.48}, "sites": [["Ta", "2a", 0, 0, 0], ["Nb", "2b", 0, 0, 0.5], ["Nb", "8f", 0.25, 0.25, 0.25], ["Ru", "4c", 0, 0.5, 0]]}}, "values": {"formation_energy_eV_per_atom": -0.235, "energy_above_hull_meV_per_atom": 28, "cohesive_energy_eV_per_atom": 6.82, "band_gap_eV": 0.0, "states_at_fermi_level_per_eV_per_atom": 0.46, "unenhanced_sommerfeld_coefficient_mJ_per_K2_per_mol_of_atoms": 1.09, "density_g_per_cm3": 10.52, "volume_Å3_per_atom": 16.72, "magnetic_order": "none", "formation_energy_with_spin_orbit_eV_per_atom": -0.237, "band_gap_with_spin_orbit_eV": 0.0, "states_at_fermi_level_with_spin_orbit_per_eV_per_atom": 0.47, "dimensions_of_bonding": 3, "is_polar": false, "nearest_neighbours_Å": {"Nb–Nb": 2.79, "Nb–Ru": 2.79, "Ta–Nb": 2.79}, "neighbours": {"Ta": "10 Nb (8 at 2.79 and 2 at 3.22 Å) and 4 Ru at 3.22 Å", "Nb1": "8 Nb at 2.79 Å, 2 Ta at 3.22 Å and 4 Ru at 3.22 Å", "Nb2": "2 Ta at 2.79 Å, 8 Nb (2 at 2.79 and 6 at 3.22 Å) and 4 Ru at 2.79 Å", "Ru": "10 Nb (8 at 2.79 and 2 at 3.22 Å), 2 Ru at 3.22 Å and 2 Ta at 3.22 Å"}, "lowest_mixture_of_other_formulas": [{"formula": "Nb3Ru", "space_group": "P4/mmm", "share_of_atoms": 0.75, "formation_energy_eV_per_atom": -0.247, "structure_is_from": "OQMD"}, {"formula": "Ta2NbRu", "space_group": "P4/mmm", "share_of_atoms": 0.25, "formation_energy_eV_per_atom": -0.313, "structure_is_from": "OQMD"}], "energy_above_that_mixture_meV_per_atom": 28}, "notes_on_the_results": {"notes": ["No lower state came from starting with parallel spins."]}, "run_times": {"relaxation_and_ground_state": ["The learned potential PET-MAD, first guess at the structure, which DFT may not use (8 atoms): 15 s on 4 vCPUs (Intel Xeon).", "r²SCAN single point, 5 runs (8 atoms): from 8 s (256 k-points, light settings) to 14 s (9×9×9 k-mesh) on 4 vCPUs (AMD EPYC), summing to 57 s.", "r²SCAN relaxation (8 atoms, 256 k-points, 4 steps): 14 s on 4 vCPUs (AMD EPYC).", "r²SCAN single point with band energies (8 atoms, 7×7×7 k-mesh, bands at 150 k-points): 22 s on 4 vCPUs (AMD EPYC).", "r²SCAN single point with density of states (8 atoms, 192 k-points, 1,536-point k-mesh for the density of states): 19 s on 4 vCPUs (AMD EPYC).", "r²SCAN+SOC single point with density of states (8 atoms, 192 k-points, 1,536-point k-mesh for the density of states): 19 s on 16 vCPUs (AMD EPYC).", "Together these used 14 vCPU-minutes."]}}